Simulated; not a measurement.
{"formula": "Ga2SbAs", "space_group": "I-42d", "property": "point defect", "of": {"defect": "Mg on Ga's site"}, "method": {"name": "r²SCAN+rVV10 supercell at one k-point, searched from several starting structures in PBEsol, corrected for its size, and set against HSE06's band edges", "program": "VASP 6.6.1, with our DFT code for the band edges and the permittivity, and pydefect 0.10.1 for the correction", "known_error": "Twenty-four acceptors' levels were 0.26 eV from measured ones on average, and mostly too deep; formation energies were 0.5 eV off for Schottky and Frenkel pairs, nearly all in halides, and a like calculation of neutral oxygen vacancies was 0.8 eV off."}, "notes": ["Charges from +1 to −1 were calculated, in a supercell of 48 atoms whose images lie 11.0 Å apart. There, at one mean-value k-point, away from Γ, VASP relaxed six defect structures with PBEsol, and then, with r²SCAN+rVV10, the best at each charge that the defect held. A relaxation stops, often at its first step in the second functional, once it is predicted to gain under 4 meV more in the first or 8 meV in the second, and that gain is counted. One that runs out of steps may have up to 50 meV left. The size correction (after Kumagai and Oba) uses a static permittivity of 15.0 to 15.2 by axis.", "Only the nearest neighbours are listed, so longer bonds may be left out.", "The remaining notes are on the crystal's structure and ground state.", "Without spin–orbit coupling, a narrow gap in r²SCAN+rVV10 of a compound of Sb, Te, Hg or Tl can be too wide as well as too narrow.", "With spin–orbit coupling a gap in r²SCAN+rVV10 is usually too narrow, so it needn't be nearer the real one than the gap without."], "structure": {"cell": {"a": 5.88, "c": 11.717}, "sites": [["Ga", "8d", 0.2749, 0.25, 0.125], ["Sb", "4a", 0, 0, 0], ["As", "4b", 0, 0, 0.5]], "relaxed_in": "r²SCAN+rVV10", "starting_structure": "a calculated one from the Alexandria database"}, "values": {"host_band_gap_eV": 1.07, "stable_charges": [0, -1], "transition_levels": [{"charges": "0/-1", "above_valence_band_eV": 0.01, "below_conduction_band_eV": 1.05, "kind": "shallow acceptor"}], "formation_energy_with_fermi_level_at_valence_band_top_eV": {"0": 0.96, "-1": 0.98}, "formation_energy_with_fermi_level_in_mid_gap_eV": 0.44, "growth_for_these_energies": {"favours_the_defect": "most", "chemical_potentials_from_elements_at_0_K_eV": {"Mg": -0.99, "Ga": -0.41}, "in_equilibrium_with": ["the phases into which the crystal would decompose, in its place", "elemental Sb", "solid GaSb from the Materials Project", "solid Mg₃As₂ from the Materials Project"]}}, "ground_state": {"method": "r²SCAN+rVV10", "program": "our DFT code", "energy_above_hull_meV_per_atom": 17, "magnetic_order": "none"}, "notes_on_the_results": {"notes": ["Aligned by the mean electrostatic potential, HSE06's valence-band top lies 0.14 eV below r²SCAN+rVV10's, and its conduction-band bottom 0.25 eV above r²SCAN+rVV10's, whose gap is 0.68 eV with the supercell's settings. These values leave out spin–orbit coupling, which narrows the ground state's gap by 0.15 eV. Unless it is said below, a deep level stays put while those edges move, so its depth changes by that edge's shift.", "The level (0/−1) is shallow: no deeper state of its hole was found by a search that began in PBEsol, and a hydrogen-like model with a calculated band mass of 0.25 free-electron masses binds it by roughly 0.015 eV.", "At a charge of −1, it has 2 As at 2.53 Å and 2 Sb at 2.72 Å, where Ga had 2 As at 2.46 Å and 2 Sb at 2.63 Å.", "These energies put the crystal 17 meV per atom above its competing phases of other formulas, which is within the functional's error, so it is taken as level with them, which narrows the chemical potentials' range or fixes them.", "With the Fermi level less than 0.09 eV below the conduction-band bottom its energy is below zero, so it would form until it had pushed the Fermi level back."]}, "run_times": {"this_property": ["Our DFT code, r²SCAN single point, 2 runs (8 atoms): 12 s (200 k-points) and 13 s (75 k-points) on 4 vCPUs.", "Our DFT code, r²SCAN single point with band energies, 3 runs (8 atoms): from 8 s (5×5×5 k-mesh, bands at 4 k-points) to 15 s (147 k-points, bands at 3 k-points) on 4 vCPUs (Intel Xeon), summing to 37 s.", "Our DFT code, HSE06 single point with band energies (8 atoms, 75 k-points, bands at 2 k-points): 61 s on 16 vCPUs (AMD EPYC).", "Our DFT code, r²SCAN DFPT Γ-point phonons, permittivity and Born charges with their ground state (8 atoms, 200 k-points, further k-points of its own for the field's response): 78 s on 16 vCPUs (AMD EPYC).", "pydefect, finite-size charge corrections, 5 runs: 2 to 3 s each on 4 vCPUs (AMD EPYC), summing to 11 s.", "Its runs, timed or not, include those on the perfect crystal, and any on an element, but not those behind its hull of competing phases."]}}